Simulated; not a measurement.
{"material": "amorphous Ta₂Zr₂O₉ on Ge₇Sn", "family": "amorphous insulators on silicon, germanium and other cubic channels", "design": {"channel": "Ge7Sn", "host": "Ta", "guest": "Zr", "share": 0.5, "nitrogen": 0}, "what": "band alignment of amorphous Ta₂Zr₂O₉ and Ge₇Sn(001), as the mean of 10 stacks", "method": "A stack is periodic, with two abrupt interfaces on Ge₇Sn(001), and has no native oxide, interlayer, hydrogen or fixed charge. The insulator has just enough extra anions to take the electrons of the faces' cut bonds. The channel is an unstrained, ordered cell of eight atoms, and not a random alloy. The insulator was melted and quenched between the faces by the learned potential PET-MAD, with every mass set to 25 u, under restraints that keep the channel whole, its back bonds free of anions, the anions apart and the film unpolarised. Then r²SCAN relaxed it for up to about eight steps at one k-point, with the channel's inner planes held, and lined up the two sides by the potentials at their atoms. The insulator's edges are medians over 6 cells of the glass alone, which PET-MAD quenched and r²SCAN relaxed. They are from PBE0 with 1/ε∞ of exact exchange, in one snapshot of PET-MAD's zero-point and 300 K vibrations. The channel's edges are HSE06's at r²SCAN's lattice, with the valence edge raised as spin–orbit coupling raises r²SCAN's. The code is our DFT code, but for the channel's lattice and spin–orbit shift and the glass's ε∞, which are VASP's. The optical permittivity is from r²SCAN in VASP.", "check_against_measurements": {"summary": "This method failed its check, against internal photoemission from one group on 12 channels and photoemission from seven groups on silicon. Between channels, a change in the insulator's conduction edge over the channel's valence edge was 0.68 eV off (root mean square), where 0.5 was allowed and predicting no change gives 0.70. A change of insulator was 0.69 eV off for electrons, against 0.64, and 0.87 for holes, against 0.92. Without silica, both were about twice as far off as predicting no change. Against internal photoemission, the conduction edges of insulators other than silica lay 0.5 eV too low on silicon, on average, and 0.5 eV too high on germanium. Barriers for holes were 0.7 eV too high on average, and Al₂O₃'s and HfO₂'s on silicon 0.9 to 2.3 eV too high. Nine of the alloy channels weren't compared, SiGe among them. The channel's gap, which the barrier for electrons subtracts, is unchecked, as are the density, the permittivity and the bonds.", "properties": {}}, "caveats": ["The potential feels no long-range field, and it sets where the ions near the interface end up, and so the interface's dipole. Melting eight pairs again in r²SCAN moved their mean barriers by up to 0.7 eV, and the standard errors leave that out.", "A stack has a gap if r²SCAN gives it over 0.3 eV at its one k-point. The others are averaged in, and the mean is unsound if they are the majority.", "By our own rule, a cell is partly crystallised if its cations' strongest Bragg peak is over half a perfect crystal's. Glassy ones have 0.15 to 0.4 of it, and some lie between.", "The hybrid's gaps of these glasses can miss those of real films by about 2 eV either way. Silica's is 9.9 eV against a measured 8.9 (Afanas'ev and Stesmans, 2000)."], "caution": "Some of these results are doubtful; see the notes after them.", "percent_of_stacks_with_a_gap": 90.0, "channel_gap_ev": 0.019, "values": {"electron_barrier_ev": 2.338, "hole_barrier_ev": 3.195, "insulator_gap_ev": 5.552, "density_g_cm3": 6.254, "optical_permittivity": 4.12}, "standard_errors_of_sampling": {"electron_barrier_ev": 0.12, "hole_barrier_ev": 0.133, "insulator_gap_ev": 0.079, "density_g_cm3": 0.069, "optical_permittivity": 0.072}, "standard_deviation_between_stacks_ev": 0.364, "with_the_glass_edges_from": {"r2scan": {"electron_barrier_ev": 1.741, "hole_barrier_ev": 2.366}, "hse06": {"electron_barrier_ev": 2.123, "hole_barrier_ev": 3.054}, "dielectric_dependent_pbe0_at_rest": {"electron_barrier_ev": 2.489, "hole_barrier_ev": 3.426}}, "partly_crystallised_but_counted_with_the_rest": {"stacks": "0 of 10", "cells_of_the_glass": "0 of 6"}, "definitions": "The barrier for holes is the channel's valence edge less the insulator's, and that for electrons is the insulator's conduction edge less the channel's. By our own rule, the glass's valence edge passes over one filled level for every 20 anions, which in oxides usually puts it 0.2 to 0.7 eV under the highest, and with nitrogen can put it further. Its conduction edge passes over up to as many empty levels that are spread over fewer than ten atoms.", "notes_on_the_results": {"caveats": ["The channel has next to no gap in this calculation, and any that the real one has would lower the barrier for electrons."]}, "run_times": ["r²SCAN and HSE06 on the channel's crystal in our DFT code (8 atoms): 55 s on 16 vCPUs (Intel Xeon).", "melt, quench and vibrations of the glass with PET-MAD, 6 runs (104 atoms): 978 to 2,252 s each on 4 vCPUs (AMD EPYC, Intel Xeon).", "r²SCAN relaxation of the glass in our DFT code, 6 runs (104 atoms): 138 to 628 s each on 16 vCPUs (AMD EPYC, Intel Xeon).", "levels of the glass in our DFT code, once with HSE06 and twice with dielectric-dependent PBE0, 6 runs (104 atoms): 210 to 450 s each on 16 vCPUs (AMD EPYC).", "melt and quench of the insulator on the channel with PET-MAD, 10 runs (234 atoms): 643 to 1,625 s each on 16 vCPUs (AMD EPYC, Intel Xeon).", "r²SCAN relaxation of the stack in our DFT code, 10 runs (234 atoms): 294 to 571 s each on 16 vCPUs (AMD EPYC, Intel Xeon)."]}